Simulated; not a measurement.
{"formula": "Ga4SnO7", "space_group": "Pmn2_1", "property": "electronic permittivity and Born charges", "method": {"name": "HSE06 perturbation theory, with the ions held, on the structure from r²SCAN", "program": "dft", "known_error": "In our tests of HSE06 on 19 crystals without moments, the electronic permittivity was typically 2% from the measured one, and at worst 35% too low."}, "notes": ["Those differ slightly, which adds to the error of any difference between the runs, and can by itself fail a check.", "The indices and the reflectance, at normal incidence, hold well below the gap and above the vibrations, and the polarisability is by Clausius and Mossotti's relation. A single permittivity is a mean over directions, and the single index and the reflectance follow from the mean electronic permittivity. The principal indices are listed lowest first, and the birefringence is their spread.", "Tensors have x along a and y in the plane of a and b, and a Born tensor is that of the atom at its site's listed position, with a row for each direction of the field. An element's sites are numbered in the structure's order.", "The structure's stability wasn't tested in HSE06.", "The values leave out spin–orbit coupling.", "The remaining notes are on the crystal's structure and ground state.", "The gap in r²SCAN is typically 20 to 30% too narrow, by our tests."], "caution": "Some of these results are doubtful; see the notes after them.", "values": {"electronic_permittivity": 3.36, "refractive_index": 1.83, "principal_refractive_indices": [1.806, 1.84, 1.854], "birefringence": 0.047, "reflectance_below_the_gap": 0.086, "electronic_polarisability_Å3_per_formula_unit": 18.4, "electronic_permittivity_tensor": [[3.44, 0, 0], [0, 3.38, 0], [0, 0, 3.26]], "born_charges_e": [{"site": "Ga1", "mean": 2.84, "tensor": [[2.69, 0.07, -0.32], [-0.12, 3.07, -0.07], [0.02, 0.02, 2.78]]}, {"site": "Ga2", "mean": 2.82, "tensor": [[3.02, -0.11, -0.31], [-0.23, 2.57, 0.12], [-0.02, 0.14, 2.86]]}, {"site": "Sn", "mean": 2.63, "tensor": [[2.7, 0, 0], [0, 2.8, -0.04], [0, 0, 2.39]]}, {"site": "O1", "mean": -2.04, "tensor": [[-2.13, 0, 0], [0, -2.46, -0.89], [0, -0.65, -1.53]]}, {"site": "O2", "mean": -2.08, "tensor": [[-2.44, -0.21, 0.86], [-0.06, -2.26, 0.5], [0.54, 0.39, -1.54]]}, {"site": "O3", "mean": -1.84, "tensor": [[-1.78, -0.18, 0.42], [-0.12, -1.54, 0.24], [0.29, 0.25, -2.21]]}, {"site": "O4", "mean": -2.04, "tensor": [[-1.77, -0.35, -0.32], [-0.27, -2.0, 0.15], [-0.38, 0.15, -2.33]]}]}, "structure": {"cell": {"a": 12.953, "b": 5.329, "c": 5.065}, "sites": [["Ga", "4b", 0.1195, 0.1704, 0], ["Ga", "4b", 0.2441, 0.681, 0.0185], ["Sn", "2a", 0, 0.6689, 0.3467], ["O", "2a", 0, 0.329, 0.1061], ["O", "4b", 0.1188, 0.8344, 0.0965], ["O", "4b", 0.1425, 0.1784, 0.651], ["O", "4b", 0.2253, 0.3591, 0.1608]], "relaxed_in": "r²SCAN", "starting_structure": "a calculated one from the Alexandria database"}, "ground_state": {"method": "r²SCAN", "program": "dft", "energy_above_hull_meV_per_atom": 95, "magnetic_order": "none"}, "notes_on_the_results": {"notes": ["The field's k-mesh was a little too coarse. So HSE06's response is corrected by two thirds of the change that r²SCAN shows from that mesh to a converged one, since HSE06's electronic permittivity changed by about that share in our tests. Uncorrected, the mean electronic permittivity is 3.33."]}, "run_times": {"this_property": ["HSE06 single point (24 atoms, 8 k-points): 24 s on 16 vCPUs (AMD EPYC).", "HSE06 DFPT permittivity and Born charges with their ground state (24 atoms, 8 k-points): 12 min on 16 vCPUs (AMD EPYC).", "r²SCAN DFPT permittivity and Born charges with their ground state (24 atoms, 8 k-points): 76 s on 16 vCPUs (AMD EPYC).", "r²SCAN DFPT permittivity and Born charges with their ground state (24 atoms, 36 k-points, further k-points of its own for the field's response): 29 s on 16 vCPUs (AMD EPYC).", "Together these used 3.9 vCPU-hours."]}}